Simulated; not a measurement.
{"material": "amorphous SiO₂/largely crystalline HfO₂ with an oxide layer of 50% La and 50% Zr", "family": "dipole layers between amorphous silica and largely crystalline hafnia", "design": {"dopant": "Zr", "codopant": "La", "share": 50}, "added_cations_1e14_per_cm2": {"La": 3.63, "Zr": 3.63}, "method": "Learned potentials made this structure. NEP89 quenched the two films, and PET-MAD relaxed them, and then, with every mass set to 25 u, melted the middle of the stack at 5000 K, held it at 3200 K for 4.5 ps, cooled it to 1400 K in 9 ps and then to 100 K, and relaxed it. r²SCAN at 500 eV (PAW, Γ point, dipole correction) then relaxed it for up to 12 steps, towards 0.12 eV/Å. Atoms tagged 0 stayed where the potentials put them, and those tagged 2 moved as one body. The undoped stacks' and crystalline oxides' values were calculated beforehand in the DFT code, with the same PAW files. A threshold shift is the vacuum step of a blank, which is the same stack with a layer of HfO₂, less this stack's.", "check_against_measurements": "This method missed its check: for six elements, differences between mean shifts were 0.32 V off, where 0.25 was allowed and predicting no change gives 0.44. That supports a large change's direction, and not its size. The other quantities are unchecked. No measured shift was compared for Zr.", "limits": "There is no silicon channel, gate metal or fixed charge, and the layer was put at the interface by hand. The potentials have no explicit long-range electrostatics. PET-MAD's energies favour large dipoles more than r²SCAN's do, so it probably exaggerates differences between layers. The slab's free faces can set its gap. The melt's height is fixed by an assumed volume for each oxide, which the added thickness mostly repeats.", "note": "This is one small glass. Its step scatters from glass to glass by 0.6 to 1.2 V, depending on the layer, so only the mean of many is a prediction. A state's shares are as the DFT code divides it among the atoms, and another division would give other shares.", "zero_of_the_shifts": "The blank only adds HfO₂ to HfO₂, which should shift nothing, yet its vacuum step lies 0.26 ± 0.05 V from that of the stack with no layer, for an unknown cause. So the zero of these shifts is unsure by about that much, and those from the blank were mostly more negative than the measured ones.", "threshold_shift_of_all_cells_V": {"mean": -0.437, "standard_error": 0.067, "cells": 128, "mean_from_the_stack_with_no_layer": -0.173}, "r2SCAN": {"vacuum_step_hafnia_less_silica_eV": -0.48, "slab_gap_eV": 3.717, "highest_filled_state_shares": {"O": 0.95, "Si": 0.0, "Hf": 0.05, "La": 0.0, "Zr": 0.0}, "lowest_empty_state_shares": {"O": 0.3, "Si": 0.02, "Hf": 0.02, "La": 0.25, "Zr": 0.41}, "threshold_shift_V": -0.982, "largest_force_left_eV_per_angstrom": 0.098, "dopants": {"La": {"effective_coordination_number": 5.26, "oxygen_bond_angstrom": 2.413, "share_of_its_oxygens_on_Si": 0.42, "share_of_its_oxygens_on_Hf": 0.53}, "Zr": {"effective_coordination_number": 4.86, "oxygen_bond_angstrom": 2.061, "share_of_its_oxygens_on_Si": 0.29, "share_of_its_oxygens_on_Hf": 0.59}}, "Si_O_Si_bridges": 41, "oxygens_on_one_Si": 14, "O_O_bonds": 0}, "structure_from_the_learned_potentials": {"cell_angstrom": [10.5, 10.5, 29.0], "elements": "O Si O O O O O O O O O O O Si Si Si O O Si Si O O O O Si Si O Si Si O Si O Si O O O O Si O Si Si O O O Si O O O O O Si O O O O O O O Si O Si O Si O O Si Si Si Si O O O Hf O O Hf Hf O O O O O O O O O O O O Hf O O O Hf O Hf O O O O O O Hf O Hf O O Hf Hf Hf O O Hf O O O Hf Hf O O O O Hf O Hf Hf O Hf O Hf O Hf O O Hf Hf O O O Hf O O O Hf O O O La La Zr O O Zr O O O O Zr Zr O O La La O O O", "tags": "0110011100010000110011011111000110010011100000101001011000011110001100111112112222211121222111121121222111221121222211221121212211222112221112121111111111111111111111", "positions_angstrom": [[9.02, 7.674, 5.898], [7.985, 7.94, 11.917], [3.079, 7.293, 10.497], [6.569, 7.898, 8.508], [5.704, 0.952, 7.55], [2.264, 8.881, 12.404], [6.646, 3.912, 11.799], [2.573, 1.86, 9.51], [7.184, 9.766, 5.96], [5.627, 4.313, 5.332], [6.888, 3.154, 7.217], [1.082, 3.362, 11.183], [9.786, 10.264, 5.858], [10.114, 6.482, 6.236], [3.222, 9.884, 6.178], [6.782, 3.162, 5.588], [8.042, 10.023, 14.974], [0.156, 10.215, 14.416], [4.653, 4.762, 6.598], [9.652, 3.538, 5.872], [5.73, 6.015, 10.238], [0.854, 6.043, 10.699], [3.261, 10.345, 7.73], [6.006, 2.658, 9.594], [6.147, 5.474, 11.696], [2.178, 6.235, 9.654], [2.055, 9.775, 9.955], [7.43, 0.977, 15.479], [9.175, 4.836, 8.494], [6.327, 1.685, 5.098], [5.993, 0.391, 6.026], [6.857, 10.109, 9.814], [2.966, 8.861, 10.982], [0.166, 2.249, 5.731], [3.303, 5.57, 6.173], [9.696, 4.748, 12.546], [5.41, 5.811, 7.564], [2.508, 6.942, 6.59], [4.503, 9.437, 10.978], [6.736, 2.409, 11.051], [7.673, 8.881, 9.14], [2.224, 7.022, 8.183], [3.272, 8.268, 6.098], [9.987, 6.098, 7.828], [8.67, 9.215, 6.388], [1.891, 0.118, 5.557], [8.418, 8.093, 10.362], [4.352, 3.371, 7.434], [8.239, 1.904, 11.301], [10.084, 5.055, 5.426], [0.534, 0.724, 6.26], [9.6, 4.324, 9.928], [1.067, 7.062, 5.879], [8.14, 1.518, 16.825], [5.026, 5.765, 12.799], [8.748, 9.251, 8.01], [8.274, 3.358, 5.017], [9.363, 3.619, 7.456], [5.638, 2.512, 8.023], [3.603, 3.45, 11.588], [5.932, 10.117, 11.165], [7.348, 6.484, 12.28], [0.056, 4.627, 11.18], [4.597, 10.316, 5.458], [0.81, 0.624, 7.89], [6.348, 6.304, 8.763], [2.531, 3.266, 10.4], [1.071, 0.462, 15.562], [2.168, 0.381, 8.78], [7.698, 5.417, 8.758], [6.89, 9.193, 12.201], [2.635, 4.667, 9.464], [7.236, 7.533, 18.392], [4.097, 1.735, 17.062], [7.317, 8.736, 20.281], [2.04, 0.831, 23.551], [0.176, 2.114, 17.781], [3.83, 8.778, 20.39], [3.789, 7.23, 23.982], [3.789, 10.036, 23.923], [7.288, 10.038, 23.931], [7.291, 1.98, 23.981], [3.79, 4.787, 23.928], [4.547, 8.361, 15.627], [7.002, 6.055, 19.839], [1.632, 1.078, 18.849], [9.03, 4.834, 21.975], [0.79, 2.04, 15.831], [9.038, 7.555, 22.167], [9.039, 0.833, 23.553], [5.538, 10.082, 21.969], [0.272, 7.562, 15.859], [9.155, 6.533, 18.696], [5.495, 9.92, 19.852], [0.324, 9.164, 20.198], [2.04, 6.081, 23.555], [7.412, 3.542, 20.313], [1.553, 3.423, 18.38], [9.029, 10.082, 21.969], [8.662, 9.174, 18.051], [7.288, 4.789, 23.936], [5.539, 4.833, 21.974], [5.541, 0.832, 23.555], [3.702, 6.157, 19.621], [3.278, 2.319, 18.705], [2.982, 9.283, 17.87], [3.789, 1.978, 23.981], [0.29, 3.418, 22.455], [7.627, 2.325, 18.657], [2.041, 4.927, 19.699], [2.037, 4.829, 21.973], [6.825, 4.486, 14.972], [3.792, 8.667, 22.452], [2.04, 2.303, 22.163], [5.54, 7.554, 22.17], [2.037, 10.078, 21.968], [2.244, 9.845, 19.676], [8.868, 4.94, 19.911], [0.287, 10.037, 23.921], [0.29, 7.23, 23.981], [6.114, 3.451, 18.034], [7.038, 0.74, 19.678], [0.29, 8.666, 22.451], [3.739, 3.612, 20.267], [7.29, 3.423, 22.458], [8.981, 10.024, 19.844], [7.291, 7.231, 23.983], [3.79, 3.418, 22.455], [0.237, 4.283, 20.41], [4.247, 10.182, 16.416], [0.291, 1.978, 23.98], [9.038, 6.084, 23.558], [5.542, 2.305, 22.169], [9.22, 3.748, 18.215], [5.328, 4.973, 19.405], [5.541, 6.082, 23.559], [9.04, 2.306, 22.167], [0.288, 4.788, 23.926], [1.282, 6.031, 18.109], [3.583, 4.443, 13.392], [3.982, 0.746, 19.757], [2.04, 7.552, 22.165], [5.863, 0.779, 15.568], [7.289, 8.672, 22.455], [4.014, 2.972, 14.587], [1.958, 5.452, 13.534], [8.161, 7.276, 16.411], [6.081, 6.821, 14.98], [0.976, 7.403, 13.443], [4.906, 3.646, 16.203], [5.845, 1.144, 11.694], [3.82, 4.331, 17.813], [10.063, 6.007, 16.972], [9.677, 4.69, 15.503], [8.087, 1.963, 14.272], [9.479, 1.332, 19.231], [9.228, 8.286, 12.851], [8.518, 3.99, 14.135], [9.395, 9.065, 16.175], [4.255, 5.446, 15.374], [2.592, 0.009, 15.388], [3.426, 6.936, 17.307], [9.048, 0.302, 12.809], [5.752, 6.305, 17.647], [0.262, 10.415, 16.932], [5.775, 9.075, 18.06]]}, "structure_after_r2SCAN": {"cell_angstrom": [10.5, 10.5, 29.0], "elements": "O Si O O O O O O O O O O O Si Si Si O O Si Si O O O O Si Si O Si Si O Si O Si O O O O Si O Si Si O O O Si O O O O O Si O O O O O O O Si O Si O Si O O Si Si Si Si O O O Hf O O Hf Hf O O O O O O O O O O O O Hf O O O Hf O Hf O O O O O O Hf O Hf O O Hf Hf Hf O O Hf O O O Hf Hf O O O O Hf O Hf Hf O Hf O Hf O Hf O O Hf Hf O O O Hf O O O Hf O O O La La Zr O O Zr O O O O Zr Zr O O La La O O O", "tags": "0110011100010000110011011111000110010011100000101001011000011110001100111112112222211121222111121121222111221121222211221121212211222112221112121111111111111111111111", "positions_angstrom": [[9.02, 7.674, 5.898], [7.976, 7.956, 11.901], [3.168, 7.314, 10.446], [6.569, 7.898, 8.508], [5.704, 0.952, 7.55], [2.216, 8.814, 12.355], [6.732, 3.913, 11.757], [2.598, 1.856, 9.473], [7.184, 9.766, 5.96], [5.627, 4.313, 5.332], [6.888, 3.154, 7.217], [1.144, 3.384, 11.118], [9.786, 10.264, 5.858], [10.114, 6.482, 6.236], [3.222, 9.884, 6.178], [6.782, 3.162, 5.588], [8.19, 10.18, 14.823], [0.301, 10.322, 14.223], [4.653, 4.762, 6.598], [9.652, 3.538, 5.872], [5.727, 5.998, 10.214], [0.919, 6.069, 10.634], [3.261, 10.345, 7.73], [5.991, 2.651, 9.588], [6.193, 5.46, 11.653], [2.257, 6.243, 9.634], [2.038, 9.768, 9.939], [7.63, 1.148, 15.314], [9.175, 4.836, 8.494], [6.327, 1.685, 5.098], [5.993, 0.391, 6.026], [6.843, 10.109, 9.812], [2.968, 8.862, 10.968], [0.166, 2.249, 5.731], [3.303, 5.57, 6.173], [9.78, 4.888, 12.451], [5.41, 5.811, 7.564], [2.508, 6.942, 6.59], [4.464, 9.53, 10.988], [6.783, 2.404, 11.009], [7.665, 8.889, 9.139], [2.224, 7.022, 8.183], [3.272, 8.268, 6.098], [9.987, 6.098, 7.828], [8.67, 9.215, 6.388], [1.891, 0.118, 5.557], [8.429, 8.105, 10.35], [4.352, 3.371, 7.434], [8.3, 1.911, 11.134], [10.084, 5.055, 5.426], [0.534, 0.724, 6.26], [9.645, 4.328, 9.904], [1.067, 7.062, 5.879], [8.394, 1.774, 16.6], [5.051, 5.784, 12.702], [8.748, 9.251, 8.01], [8.274, 3.358, 5.017], [9.363, 3.619, 7.456], [5.638, 2.512, 8.023], [3.694, 3.45, 11.498], [5.928, 10.128, 11.176], [7.408, 6.461, 12.234], [0.14, 4.659, 11.114], [4.597, 10.316, 5.458], [0.81, 0.624, 7.89], [6.348, 6.304, 8.763], [2.598, 3.275, 10.348], [1.228, 0.575, 15.36], [2.168, 0.381, 8.78], [7.698, 5.417, 8.758], [6.822, 9.126, 12.177], [2.696, 4.679, 9.415], [7.321, 7.748, 18.157], [4.249, 1.864, 16.916], [7.403, 8.954, 20.036], [2.136, 1.068, 23.315], [0.281, 2.296, 17.53], [3.939, 8.986, 20.153], [3.885, 7.466, 23.747], [3.885, 10.273, 23.687], [7.384, 10.275, 23.695], [7.387, 2.217, 23.746], [3.886, 5.024, 23.692], [4.67, 8.52, 15.405], [7.075, 6.261, 19.572], [1.73, 1.253, 18.586], [9.126, 5.07, 21.739], [0.908, 2.153, 15.597], [9.135, 7.792, 21.931], [9.135, 1.07, 23.317], [5.634, 10.318, 21.734], [0.383, 7.608, 15.656], [9.258, 6.776, 18.518], [5.583, 10.144, 19.627], [0.42, 9.38, 19.966], [2.136, 6.318, 23.32], [7.531, 3.756, 20.079], [1.639, 3.609, 18.149], [9.125, 10.319, 21.733], [8.766, 9.368, 17.808], [7.384, 5.026, 23.701], [5.635, 5.07, 21.738], [5.637, 1.069, 23.319], [3.785, 6.349, 19.343], [3.361, 2.5, 18.5], [3.109, 9.452, 17.647], [3.886, 2.214, 23.745], [0.387, 3.655, 22.219], [7.764, 2.55, 18.44], [2.127, 5.111, 19.478], [2.133, 5.066, 21.737], [6.856, 4.531, 14.848], [3.888, 8.904, 22.216], [2.137, 2.54, 21.928], [5.636, 7.791, 21.934], [2.133, 10.315, 21.732], [2.345, 10.041, 19.443], [8.961, 5.174, 19.702], [0.384, 10.274, 23.685], [0.387, 7.466, 23.745], [6.265, 3.667, 17.8], [7.141, 0.953, 19.401], [0.386, 8.903, 22.215], [3.833, 3.818, 20.043], [7.386, 3.66, 22.222], [9.077, 10.23, 19.598], [7.387, 7.468, 23.748], [3.887, 3.655, 22.219], [0.325, 4.474, 20.182], [4.413, 10.33, 16.229], [0.388, 2.215, 23.744], [9.134, 6.32, 23.322], [5.638, 2.542, 21.933], [9.348, 4.027, 17.981], [5.413, 5.166, 19.142], [5.637, 6.319, 23.323], [9.136, 2.543, 21.931], [0.385, 5.024, 23.69], [1.35, 6.194, 17.905], [3.621, 4.464, 13.312], [4.054, 0.952, 19.585], [2.136, 7.789, 21.93], [6.061, 1.012, 15.454], [7.385, 8.909, 22.219], [4.113, 2.982, 14.439], [1.928, 5.35, 13.382], [8.271, 7.406, 16.206], [6.145, 6.911, 14.844], [0.897, 7.26, 13.29], [5.032, 3.719, 16.007], [5.929, 1.155, 11.713], [3.938, 4.457, 17.604], [10.109, 6.092, 16.816], [9.73, 4.818, 15.295], [8.246, 2.074, 14.047], [9.597, 1.541, 18.998], [9.198, 8.332, 12.844], [8.551, 4.099, 13.976], [9.559, 9.172, 15.96], [4.277, 5.508, 15.176], [2.762, 0.184, 15.186], [3.457, 7.089, 17.063], [9.214, 0.368, 12.634], [5.826, 6.528, 17.378], [0.422, 10.503, 16.716], [5.874, 9.325, 17.812]]}, "run_times": ["melt and quench of 2 cells with the learned potential PET-MAD, 64 runs (166 atoms): 2,901 to 5,282 s each on 4 vCPUs (AMD EPYC, Intel Xeon).", "r²SCAN relaxation, 128 runs (166 atoms): 140 to 1,942 s each on 16 vCPUs (AMD EPYC, Intel Xeon).", "HSE06 single point, 4 runs (166 atoms): 425 to 568 s each on 16 vCPUs (AMD EPYC)."]}